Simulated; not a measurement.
{"series": "on bare Mo(110): SiH₂Cl₂ loses one Cl after another, the first as it arrives from the gas", "what_changes": "the number of ligands already lost", "about": "These values are gathered from the members' own records, and the series may have further members that aren't given here. A pair of members is compared in the methods that have both. The methods disagree on it if two put it in opposite orders, each by more than any stated margin, and it's otherwise too close to tell if one is within that margin. Signs are counted likewise. A percentage is null where the mean size is within the margin. Agreement between methods doesn't show that they're right.", "quantities": [{"quantity": "the barrier from the lowest earlier minimum on the surface to the saddle, in eV", "methods_and_checks": [{"for": ["0"], "about": "Plane-wave PAW DFT on slabs in the DFT code, with no zero-point terms. A learned potential proposed the structures, r²SCAN+rVV10 converged them, and any other method is a single point on those. This sort of step missed our check against measurements. Against 10 barriers from the gas to the dissociation of H₂, CH₄ and NH₃ on elemental metals, derived from experiments, r²SCAN+rVV10 was off by 0.34 eV on average (55% of their mean size), and too low in 9. Of 24 differences over 0.3 eV between those cases, r²SCAN+rVV10 had the right sign in 24, and was off by 0.26 eV (35%) on average. Most of the references are for a rigid face, where ours relaxes. That of H₂ on Ru is on the way in from the gas, where ours is a later saddle. No precursor was checked. RPBE has no dispersion term, so can put a state that dispersion binds, as it does a large adsorbed molecule, far too high. The methods' agreement is therefore also counted without it."}, {"for": ["1"], "about": "Plane-wave PAW DFT on slabs in the DFT code, with no zero-point terms. A learned potential proposed the structures, r²SCAN+rVV10 converged them, and any other method is a single point on those. This sort of step hasn't been checked against measurements. Where 17 of our saddles' energies from the gas were set against experiments, mostly for small molecules on silicon and metals, r²SCAN+rVV10 was off by 0.38 eV on average (70% of their mean size), and too low in 16. On the same structures the error was 0.30 eV (55%) in rev-vdW-DF2, 0.28 eV (51%) in RPBE. RPBE has no dispersion term, so can put a state that dispersion binds, as it does a large adsorbed molecule, far too high. The methods' agreement is therefore also counted without it."}], "members": [{"member": "0", "note": "Its own record lists a doubt.", "r²SCAN+rVV10": 0.01, "rev-vdW-DF2": 0.01, "RPBE": 0.02}, {"member": "1", "r²SCAN+rVV10": 0.22, "rev-vdW-DF2": 0.15, "RPBE": 0.33}], "agreement": {"margin": 0.03, "all methods but RPBE": {"on_each_member's_sign": {"agree": 1, "disagree": 0, "too_close_to_tell": 1}, "on_each_pair's_order": {"agree": 1, "disagree": 0}}, "all methods": {"on_each_member's_sign": {"agree": 1, "disagree": 0, "too_close_to_tell": 1}, "on_each_pair's_order": {"agree": 1, "disagree": 0}}, "rev-vdW-DF2 against r²SCAN+rVV10": {"on_each_member's_sign": {"agree": 1, "disagree": 0, "too_close_to_tell": 1}, "on_each_pair's_order": {"agree": 1, "disagree": 0}, "mean_difference": -0.035, "mean_absolute_difference_as_percent_of_the_mean_size": 30.4, "mean_absolute_difference_in_changes_between_members_as_percent_of_their_mean_size": 33.3}, "RPBE against r²SCAN+rVV10": {"on_each_member's_sign": {"agree": 1, "disagree": 0, "too_close_to_tell": 1}, "on_each_pair's_order": {"agree": 1, "disagree": 0}, "mean_difference": 0.06, "mean_absolute_difference_as_percent_of_the_mean_size": 52.2, "mean_absolute_difference_in_changes_between_members_as_percent_of_their_mean_size": 47.6}}}, {"quantity": "the largest rise on the whole way from the reactants to the products, any desorption included, in eV", "methods_and_checks": [{"for": ["0"], "about": "Plane-wave PAW DFT on slabs in the DFT code, with no zero-point terms. A learned potential proposed the structures, r²SCAN+rVV10 converged them, and any other method is a single point on those. This sort of step missed our check against measurements. Against 10 barriers from the gas to the dissociation of H₂, CH₄ and NH₃ on elemental metals, derived from experiments, r²SCAN+rVV10 was off by 0.34 eV on average (55% of their mean size), and too low in 9. Of 24 differences over 0.3 eV between those cases, r²SCAN+rVV10 had the right sign in 24, and was off by 0.26 eV (35%) on average. Most of the references are for a rigid face, where ours relaxes. That of H₂ on Ru is on the way in from the gas, where ours is a later saddle. No precursor was checked. RPBE has no dispersion term, so can put a state that dispersion binds, as it does a large adsorbed molecule, far too high. The methods' agreement is therefore also counted without it."}, {"for": ["1"], "about": "Plane-wave PAW DFT on slabs in the DFT code, with no zero-point terms. A learned potential proposed the structures, r²SCAN+rVV10 converged them, and any other method is a single point on those. This sort of step hasn't been checked against measurements. Where 17 of our saddles' energies from the gas were set against experiments, mostly for small molecules on silicon and metals, r²SCAN+rVV10 was off by 0.38 eV on average (70% of their mean size), and too low in 16. On the same structures the error was 0.30 eV (55%) in rev-vdW-DF2, 0.28 eV (51%) in RPBE. RPBE has no dispersion term, so can put a state that dispersion binds, as it does a large adsorbed molecule, far too high. The methods' agreement is therefore also counted without it."}], "members": [{"member": "0", "note": "Its own record lists a doubt.", "r²SCAN+rVV10": 0.01, "rev-vdW-DF2": 0.01, "RPBE": 0.02}, {"member": "1", "r²SCAN+rVV10": 0.22, "rev-vdW-DF2": 0.15, "RPBE": 0.33}], "agreement": {"margin": 0.03, "all methods but RPBE": {"on_each_member's_sign": {"agree": 1, "disagree": 0, "too_close_to_tell": 1}, "on_each_pair's_order": {"agree": 1, "disagree": 0}}, "all methods": {"on_each_member's_sign": {"agree": 1, "disagree": 0, "too_close_to_tell": 1}, "on_each_pair's_order": {"agree": 1, "disagree": 0}}, "rev-vdW-DF2 against r²SCAN+rVV10": {"on_each_member's_sign": {"agree": 1, "disagree": 0, "too_close_to_tell": 1}, "on_each_pair's_order": {"agree": 1, "disagree": 0}, "mean_difference": -0.035, "mean_absolute_difference_as_percent_of_the_mean_size": 30.4, "mean_absolute_difference_in_changes_between_members_as_percent_of_their_mean_size": 33.3}, "RPBE against r²SCAN+rVV10": {"on_each_member's_sign": {"agree": 1, "disagree": 0, "too_close_to_tell": 1}, "on_each_pair's_order": {"agree": 1, "disagree": 0}, "mean_difference": 0.06, "mean_absolute_difference_as_percent_of_the_mean_size": 52.2, "mean_absolute_difference_in_changes_between_members_as_percent_of_their_mean_size": 47.6}}}, {"quantity": "the reaction energy, in eV", "methods_and_checks": [{"for": ["0"], "about": "Plane-wave PAW DFT on slabs in the DFT code, with no zero-point terms. A learned potential proposed the structures, r²SCAN+rVV10 converged them, and any other method is a single point on those. This sort of step missed our check against measurements. Against 10 barriers from the gas to the dissociation of H₂, CH₄ and NH₃ on elemental metals, derived from experiments, r²SCAN+rVV10 was off by 0.34 eV on average (55% of their mean size), and too low in 9. Of 24 differences over 0.3 eV between those cases, r²SCAN+rVV10 had the right sign in 24, and was off by 0.26 eV (35%) on average. Most of the references are for a rigid face, where ours relaxes. That of H₂ on Ru is on the way in from the gas, where ours is a later saddle. No precursor was checked. RPBE has no dispersion term, so can put a state that dispersion binds, as it does a large adsorbed molecule, far too high. The methods' agreement is therefore also counted without it."}, {"for": ["1"], "about": "Plane-wave PAW DFT on slabs in the DFT code, with no zero-point terms. A learned potential proposed the structures, r²SCAN+rVV10 converged them, and any other method is a single point on those. This sort of step hasn't been checked against measurements. Where 17 of our saddles' energies from the gas were set against experiments, mostly for small molecules on silicon and metals, r²SCAN+rVV10 was off by 0.38 eV on average (70% of their mean size), and too low in 16. On the same structures the error was 0.30 eV (55%) in rev-vdW-DF2, 0.28 eV (51%) in RPBE. RPBE has no dispersion term, so can put a state that dispersion binds, as it does a large adsorbed molecule, far too high. The methods' agreement is therefore also counted without it."}], "members": [{"member": "0", "note": "Its own record lists a doubt.", "r²SCAN+rVV10": -3.9, "rev-vdW-DF2": -3.51, "RPBE": -2.5}, {"member": "1", "r²SCAN+rVV10": -0.98, "rev-vdW-DF2": -0.89, "RPBE": -0.6}], "agreement": {"margin": 0.03, "all methods but RPBE": {"on_each_member's_sign": {"agree": 2, "disagree": 0}, "on_each_pair's_order": {"agree": 1, "disagree": 0}}, "all methods": {"on_each_member's_sign": {"agree": 2, "disagree": 0}, "on_each_pair's_order": {"agree": 1, "disagree": 0}}, "rev-vdW-DF2 against r²SCAN+rVV10": {"on_each_member's_sign": {"agree": 2, "disagree": 0}, "on_each_pair's_order": {"agree": 1, "disagree": 0}, "mean_difference": 0.24, "mean_absolute_difference_as_percent_of_the_mean_size": 9.8, "mean_absolute_difference_in_changes_between_members_as_percent_of_their_mean_size": 10.3}, "RPBE against r²SCAN+rVV10": {"on_each_member's_sign": {"agree": 2, "disagree": 0}, "on_each_pair's_order": {"agree": 1, "disagree": 0}, "mean_difference": 0.89, "mean_absolute_difference_as_percent_of_the_mean_size": 36.5, "mean_absolute_difference_in_changes_between_members_as_percent_of_their_mean_size": 34.9}}}]}